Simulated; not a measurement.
{"formula": "PrBO3", "space_group": "Pnma", "property": "point defect", "of": {"defect": "N on O's site", "site": ["O", "8d", 0.0878, 0.0167, 0.8234]}, "method": {"name": "r²SCAN supercell at one k-point, searched from several starting structures in PBEsol, corrected for its size, and set against HSE06's band edges", "program": "VASP 6.6.1, with our DFT code for the band edges and the permittivity, and pydefect 0.10.1 for the correction", "known_error": "Twenty-four acceptors' levels were 0.26 eV from measured ones on average, and mostly too deep; formation energies were 0.5 eV off for Schottky and Frenkel pairs, nearly all in halides, and a like calculation of neutral oxygen vacancies was 0.8 eV off."}, "notes": ["Only the nearest neighbours are listed, so longer bonds may be left out.", "The remaining notes are on the crystal's structure and ground state.", "Pr is calculated as trivalent, with its 4f electrons held in the core, so their moment and levels are left out. Its PAW file is pslibrary's, regenerated with an added f projector that was set by agreement with VASP.", "Pr's filled 4f level can really lie above the anions' bands, and narrow the gap greatly.", "The gap in r²SCAN is usually too narrow, unless a real 4f level lies inside it."], "caution": "Some of these results are doubtful; see the notes after them.", "structure": {"cell": {"a": 5.799, "b": 5.074, "c": 8.178}, "sites": [["Pr", "4c", 0.2428, 0.25, 0.0846], ["B", "4c", 0.0837, 0.25, 0.7384], ["O", "4c", 0.0992, 0.25, 0.5717], ["O", "8d", 0.0878, 0.0167, 0.8234]], "relaxed_in": "r²SCAN", "starting_structure": "a calculated one from the Materials Project"}, "values": {"stable_charges": null, "transition_levels": null, "formation_energy_with_fermi_level_at_valence_band_top_eV": null, "formation_energy_with_fermi_level_in_mid_gap_eV": null}, "ground_state": {"method": "r²SCAN", "program": "our DFT code", "energy_above_hull_meV_per_atom": 0, "magnetic_order_without_4f_moments": "none"}, "notes_on_the_results": {"notes": ["Charges from +3 to −1 were calculated, in a supercell of 80 atoms whose images lie 10.1 Å apart. There, at one mean-value k-point, away from Γ, VASP relaxed 15 defect structures with PBEsol, and then, with r²SCAN, the best at each charge that the defect held. A relaxation stops, often at its first step in the second functional, once it is predicted to gain under 4 meV more in the first or 8 meV in the second, and that gain is counted. One that runs out of steps may have up to 50 meV left. The size correction (after Kumagai and Oba) uses a static permittivity of 11.2 to 14.6 by axis. Of two sites it is on the one that is lowest at a charge of −1, by 0.09 eV in PBEsol. Its other charges were started only there, and on another site its levels may differ.", "The band edges are HSE06's, by our DFT code, 6.3 eV apart. Aligned by the mean electrostatic potential, HSE06's valence-band top lies 0.80 eV below r²SCAN's, and its conduction-band bottom 0.31 eV above r²SCAN's, whose gap is 5.24 eV with the supercell's settings. The 4f electrons of Pr are held in the core, so any band edge, level or trapping that they would bring is left out. Unless it is said below, a deep level stays put while those edges move, so its depth changes by that edge's shift.", "The defect's levels aren't settled, since at a charge of +2 a run didn't finish or didn't settle.", "The study goes on without counting those runs of the defect, so none of the numbers below is settled. As the Fermi level rises through the gap, the defect's charge goes from +2 to +1, then 0, then −1. (+2/+1) lies 0.50 eV above the valence-band top and 5.85 eV below the conduction-band bottom. (+1/0) lies 0.88 eV above the valence-band top and 5.47 eV below the conduction-band bottom. (0/−1) lies 2.30 eV above the valence-band top and 4.04 eV below the conduction-band bottom. A missing state could only deepen the acceptor level.", "At a charge of −1, it has 1 B at 1.40 Å, where O had 1 B at 1.37 Å. At a charge of 0, with one unpaired electron and 69% of the atoms' spin on one N, it has 1 B at 1.42 Å, where O had 1 B at 1.37 Å. At a charge of +1, it has 1 B at 1.39 Å, where O had 1 B at 1.37 Å, and lies 0.3 Å off the site. At a charge of +2, with one unpaired electron and 60% of the atoms' spin on one N, it has 1 B at 1.44 Å and 1 O at 1.49 Å, where O had 1 B at 1.37 Å, and lies 0.4 Å off the site.", "Formation energy, not settled: 1.60 eV with the Fermi level in mid-gap (1.09 eV at the valence-band top and −1.57 eV at the conduction-band bottom), under the conditions of growth that favour the defect most, with chemical potentials, counted from the elements at 0 K, of −1.03 eV for N and −3.86 eV for O, in equilibrium with N₂ gas at 1000 K and 1 bar, solid Pr₂O₃ from the Materials Project and solid BN from the Materials Project. Where the energy is below zero, the defect would form until it had moved the Fermi level. The competing phases have Pr only as trivalent, so a real phase with another valence could raise the defect's least cost.", "At a charge of 0 the defect can capture an electron from the conduction-band bottom, which frees 4.04 eV. Its luminescence isn't settled, since its levels aren't, so these numbers are only for information. The atoms then move, by 3.6 amu^½ Å in mass-weighted distance, and give 1.30 eV to phonons, so the emission peaks at 2.73 eV. Of that relaxation, 0.43 eV is the correction for the cell's size, mostly for the ions' polarisation beyond it. The motion and its forces are only those within the cell. By the forces that set off that motion, the phonons' mean energy is 69 meV, and so the Huang–Rhys factor is 19. That makes the band 0.71 eV wide at half its height in the cold, and 0.76 eV at 300 K. The two states' parabolas cross 1.4 eV up, which is the classical barrier to capture without light. Any error in HSE06's gap passes into these energies.", "At a charge of +2 at least one starting structure didn't settle, or rearranged the whole cell, and is left out. A real Pr ion may take a hole itself, and turn tetravalent, so a state or level that has holes on other atoms may not be real.", "The remaining notes are on the crystal's structure and ground state.", "Only estimates put some other structures of this formula higher, so one may still be lower. They rest on stored DFT results in VASP's r²SCAN, shifted by a fit to the scale of our DFT code's r²SCAN. Only the shift depends on structures that a learned potential relaxed."]}, "run_times": {"this_property": ["Our DFT code, r²SCAN single point (20 atoms, 36 k-points): 9 s on 4 vCPUs (AMD EPYC).", "Our DFT code, HSE06 single point with band energies (20 atoms, 24 k-points, bands at 1 k-point): 40 s on 16 vCPUs (AMD EPYC).", "Our DFT code, r²SCAN single point with band energies (20 atoms, 90 k-points, bands at 4 k-points): 12 s on 4 vCPUs (AMD EPYC).", "Our DFT code, r²SCAN DFPT Γ-point phonons, permittivity and Born charges with their ground state (20 atoms, 36 k-points, 144-point k-mesh for the field's response in a reduced basis): 3.3 min on 16 vCPUs (AMD EPYC).", "pydefect, finite-size charge corrections, 17 runs: 2 to 3 s each on 4 vCPUs, summing to 39 s.", "Its runs, timed or not, include those on the perfect crystal, and any on an element, but not those behind its hull of competing phases."]}}